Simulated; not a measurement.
{"formula": "Hf2Zn", "space_group": "I4/mmm", "property": "pair of antisites", "of": {"defect": "Hf and Zn on each other's sites", "charge": 0}, "method": {"name": "r²SCAN supercell, relaxed in a fixed cell", "program": "dft", "known_error": "It wasn't checked against measurement; in our tests larger cells changed it by up to 0.52 eV, and may change it by more where the two atoms aren't neighbours or leave their sites."}, "notes": ["Two nearby atoms of unlike elements, from among Hf and Zn, were exchanged in a supercell of 54 atoms that repeats every 9.7 Å, and all atoms were relaxed in the fixed cell.", "The values leave out spin–orbit coupling."], "structure": {"cell": {"a": 3.234, "c": 11.2}, "sites": [["Hf", "4e", 0, 0, 0.3416], ["Zn", "2a", 0, 0, 0]], "relaxed_in": "r²SCAN", "starting_structure": "a calculated one from the Materials Project"}, "values": {"energy_to_exchange_two_nearby_atoms_eV": 1.91}, "ground_state": {"method": "r²SCAN", "program": "dft", "energy_above_hull_meV_per_atom": 0, "magnetic_order": "none"}, "notes_on_the_results": {"notes": ["The pair is Hf–Zn (2.89 Å), whose exchange takes 1.91 eV.", "The mean distance to the atoms that were nearest to each site goes from 3.07 to 3.02 Å with Zn on Hf's site (9 Hf and 3 Zn, which end at 2.74 to 3.66 Å) and from 3.01 to 3.07 Å with Hf on Zn's site (5 Zn and 7 Hf, which end at 2.74 to 3.46 Å). Those atoms are each site's nearest before the swap, and needn't be so afterwards. The only distance that shortens by 0.4 Å or more, to under 3.6 Å, is Hf–Hf, from 3.83 to 3.27 Å.", "The final run's finer k-points raised the swap's energy by 0.15 eV, which is included. One Zn lies 6.0 Å away, about as far as the supercell reaches, yet its bond to one Zn, which is 5.0 Å from the defect, goes from 3.23 to 3.13 Å. So the distortion may be that of the defect and its copies together, and a lone one's may differ. A learned potential (PET-OMat) gave DFT its first guess, and found no other low minimum by pushing the atoms around this pair, leaving aside any in which it goes back."]}, "run_times": {"this_property": ["The learned potential PET-OMat, relaxations of a supercell with an antisite pair (54 atoms, 1 defect position): 31 s on 16 vCPUs (AMD EPYC).", "r²SCAN relaxation in a fixed cell, 2 runs (54 atoms, 3×3×3 k-mesh): 97 s (4 steps) and 2.5 min (5 steps) on 16 vCPUs (AMD EPYC).", "r²SCAN single point, 2 runs (3 atoms): 8 s (486 k-points) and 15 s (2,700 k-points) on 4 vCPUs (AMD EPYC).", "r²SCAN single point (54 atoms, 150 k-points): 5.5 min on 16 vCPUs (AMD EPYC).", "Together these used 2.7 vCPU-hours.", "Its runs, timed or not, include those on the perfect crystal."]}}